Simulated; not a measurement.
{"formula": "CrTiO3", "space_group": "P1", "property": "phonon spectrum", "method": {"name": "harmonic phonons by finite displacements in r²SCAN+U", "program": "The DFT code for the forces and phonopy 4.13 for the dynamical matrices, with our own scripts for the force constants, their interpolation and the sums", "known_error": "In our tests of r²SCAN on magnetic insulators, mostly with a U, the highest optical frequency at Γ, without any longitudinal shift, was typically 1% from the measured one and at worst 35% (17 crystals), and the entropy, which lacks the spins' part, up to 22% too low (4). Those tests had phonopy's usual interpolation, and not this one, which hasn't been tested against measurement. It's least sure for the softest sound waves, which it can make too stiff or too soft, and so for the displacements, above all in layers, chains or molecules."}, "notes": ["The force constants are from frozen waves at 8 distinct wavevectors, on a superlattice that is at least 10 Å across.", "The LO–TO splitting is from Born charges and ε∞ found by perturbation theory with PBEsol+U, on the crystal as relaxed in PBEsol+U, with a U of 2.8 eV on Cr and 4 eV on Ti, so the longitudinal modes and the highest frequency are less sure than the rest.", "The optical frequencies at Γ are without the shift of the longitudinal modes.", "The sums over the modes are given whether or not the crystal survives to each temperature, and leave out anharmonicity, thermal expansion and the spins' part.", "An instability between the calculated wavevectors could be missed, as could a weak one to a uniform strain.", "The Debye temperature is that of a Debye spectrum with the same mean frequency, and can lie far from the usual one, which rests on the sound waves.", "Wavevectors q are in the reciprocal axes of the conventional cell.", "The remaining notes are on the crystal's structure and ground state.", "The crystal's structure is within 0.1 Å of space group P-1.", "In our tests on oxides, the gap in r²SCAN with a U missed measured ones by 0.5 eV on average, and was about as often too wide as too narrow.", "r²SCAN+U can choose the wrong magnetic order, or give one to a crystal that really has none.", "With a U, an order of the d orbitals can distort a crystal far more than it really does."], "caution": "Some of these results are doubtful; see the notes after them.", "values": {"has_imaginary_modes": false, "highest_frequency_cm-1": 707, "optical_frequencies_at_gamma_cm-1": [227, 265, 273, 280, 288, 294, 305, 331, 346, 371, 385, 388, 395, 409, 421, 454, 461, 479, 491, 505, 514, 551, 570, 572, 574, 596, 651], "highest_longitudinal_frequency_at_gamma_cm-1": 707, "frequencies_at_zone_boundary_cm-1": {"q = (1/2, 1/2, 0)": [134, 171, 187, 202, 227, 229, 243, 248, 270, 309, 330, 350, 360, 371, 403, 409, 420, 424, 472, 478, 490, 500, 506, 535, 539, 551, 596, 609, 628, 645], "q = (1/2, 0, 1/2)": [139, 165, 193, 211, 227, 232, 238, 251, 273, 299, 325, 353, 359, 371, 404, 417, 423, 427, 470, 484, 488, 505, 509, 524, 545, 551, 588, 597, 629, 660], "q = (0, 0, 1/2)": [148, 159, 179, 182, 205, 247, 272, 300, 309, 317, 334, 346, 366, 375, 381, 385, 396, 403, 462, 466, 495, 502, 524, 558, 563, 574, 580, 583, 662, 680], "q = (1/2, 1/2, 1/2)": [150, 162, 172, 176, 220, 228, 280, 289, 303, 319, 333, 343, 358, 362, 379, 382, 416, 438, 461, 475, 483, 512, 515, 525, 558, 565, 602, 613, 634, 647], "q = (0, 1/2, 0)": [152, 158, 169, 178, 220, 230, 290, 296, 307, 317, 330, 331, 350, 363, 374, 391, 424, 431, 465, 469, 492, 496, 519, 527, 545, 555, 595, 613, 646, 685], "q = (1/2, 0, 0)": [152, 163, 175, 180, 218, 236, 281, 297, 307, 312, 330, 340, 346, 358, 376, 386, 426, 430, 461, 472, 493, 500, 523, 525, 556, 562, 592, 603, 634, 657], "q = (0, 1/2, 1/2)": [155, 166, 190, 204, 222, 235, 239, 246, 281, 308, 322, 344, 359, 366, 402, 414, 416, 434, 461, 479, 491, 519, 520, 523, 532, 538, 601, 616, 631, 666]}, "dispersion_cm-1": {"(ζ, 0, 0)": {"ζ = 0": [0, 0, 0, 228, 270, 274, 281, 288, 295, 305, 331, 346, 374, 385, 388, 402, 409, 422, 454, 472, 487, 497, 509, 547, 568, 572, 573, 587, 648, 690], "ζ = 1/4*": [88, 94, 157, 209, 232, 245, 260, 296, 313, 321, 331, 346, 361, 373, 384, 399, 416, 424, 459, 475, 486, 495, 512, 540, 563, 565, 577, 606, 634, 676], "ζ = 1/2": [152, 163, 175, 180, 218, 236, 281, 297, 307, 312, 330, 340, 346, 358, 376, 386, 426, 430, 461, 472, 493, 500, 523, 525, 556, 562, 592, 603, 634, 657]}, "(0, ζ, 0)": {"ζ = 0": [0, 0, 0, 230, 268, 277, 280, 289, 294, 305, 332, 349, 372, 385, 389, 402, 410, 422, 459, 471, 488, 499, 514, 546, 552, 571, 574, 592, 646, 707], "ζ = 1/4*": [86, 90, 165, 207, 230, 253, 269, 289, 298, 315, 336, 349, 366, 373, 382, 405, 412, 427, 461, 471, 491, 496, 515, 536, 544, 568, 585, 601, 643, 697], "ζ = 1/2": [152, 158, 169, 178, 220, 230, 290, 296, 307, 317, 330, 331, 350, 363, 374, 391, 424, 431, 465, 469, 492, 496, 519, 527, 545, 555, 595, 613, 646, 685]}, "(0, 0, ζ)": {"ζ = 0": [0, 0, 0, 227, 266, 274, 281, 288, 295, 306, 332, 355, 380, 385, 388, 397, 409, 422, 459, 461, 489, 501, 514, 551, 565, 571, 574, 596, 650, 688], "ζ = 1/4*": [84, 87, 140, 220, 233, 241, 274, 295, 307, 326, 341, 354, 364, 376, 385, 393, 397, 417, 460, 462, 493, 502, 519, 554, 564, 571, 576, 590, 656, 685], "ζ = 1/2": [148, 159, 179, 182, 205, 247, 272, 300, 309, 317, 334, 346, 366, 375, 381, 385, 396, 403, 462, 466, 495, 502, 524, 558, 563, 574, 580, 583, 662, 680]}}, "density_of_states": {"bin_width_cm-1": 40, "percent_of_modes": [0, 0, 1, 4, 6, 8, 6, 7, 9, 10, 8, 6, 10, 9, 6, 5, 4, 1]}, "mean_frequency_cm-1": 396, "mean_frequency_by_element_cm-1": {"Cr": 310, "Ti": 289, "O": 460}, "debye_temperature_of_the_mean_frequency_K": 760, "widest_gap_cm-1": 13, "branch_groups": [{"branches": 18, "range_cm-1": [0, 441], "kinetic_energy_percent": {"O": 41, "Ti": 30, "Cr": 29}}, {"branches": 12, "range_cm-1": [454, 707], "kinetic_energy_percent": {"O": 89}}], "zero_point_energy_meV_per_atom": 73.6, "vibrational_free_energy_meV_per_atom": {"50 K": 74, "100 K": 73, "200 K": 68, "298 K": 56, "600 K": -15, "1000 K": -164}, "vibrational_entropy_J_per_K_mol_atoms": {"50 K": 0.3, "100 K": 2.1, "200 K": 8.4, "298 K": 14.8, "600 K": 29.5, "1000 K": 41.6}, "isochoric_heat_capacity_J_per_K_mol_atoms": {"50 K": 1.0, "100 K": 5.0, "200 K": 13.5, "298 K": 18.3, "600 K": 23.0, "1000 K": 24.2}, "isochoric_specific_heat_at_298_K_J_per_g_K": 0.619, "mean_on_site_force_constant_N_per_m": {"Cr": 339, "Ti": 276, "O": 216}, "rms_displacement_along_one_axis_at_298_K_Å": {"Cr": 0.055, "Ti": 0.059, "O": 0.067}, "rms_displacement_along_one_axis_at_0_K_Å": {"Cr": 0.036, "Ti": 0.038, "O": 0.051}, "rms_displacement_by_axis_at_298_K_Å": {"Cr": {"a": 0.055, "b": 0.054, "c": 0.056}, "Ti": {"a": 0.06, "b": 0.059, "c": 0.06}, "O": {"a": 0.067, "b": 0.066, "c": 0.068}}}, "structure": {"cell": {"a": 5.044, "b": 5.051, "c": 5.416, "alpha": 63.62, "beta": 63.24, "gamma": 60.21}, "sites": [["Cr", "1a", 0, 0, 0], ["Cr", "1a", 0.3109, 0.3073, 0.0706], ["Ti", "1a", 0.5062, 0.5144, 0.4756], ["Ti", "1a", 0.8122, 0.7907, 0.5949], ["O", "1a", 0.0923, 0.4006, 0.791], ["O", "1a", 0.2106, 0.92, 0.2779], ["O", "1a", 0.3939, 0.7096, 0.7894], ["O", "1a", 0.5988, 0.2077, 0.288], ["O", "1a", 0.7102, 0.1048, 0.7897], ["O", "1a", 0.9134, 0.6061, 0.2704]], "relaxed_in": "r²SCAN+U (U = 1 eV on Cr and 1.4 eV on Ti)", "starting_structure": "a calculated one from the Open Quantum Materials Database"}, "ground_state": {"method": "r²SCAN+U", "program": "dft", "energy_above_hull_meV_per_atom": 23, "magnetic_order": "antiferromagnetic"}, "notes_on_the_results": {"notes": ["For the interpolation, each force constant, apart from the dipoles' part, which is summed by Ewald's method, is shared among its pair's periodic images, with weights that fall as the seventh power of their distance, and the shares are then adjusted to meet Born and Huang's conditions of rotational invariance and zero stress. That leaves the modes at the superlattice's own wavevectors as they were calculated.", "The zone's boundary is listed only where a wave doubles the cell. The softest mode there has 41% of its kinetic energy on Ti, 32% on Cr and 27% on O, and moves the atoms mostly along c. Ti moves furthest.", "The forces are those of its calculated antiferromagnetic order at 0 K.", "Its d or f orbitals are ordered, and how its modes split depends on which of their states the search found.", "The dispersion's lines are in the reciprocal axes of the conventional cell, and run from Γ up to the wave that doubles the primitive cell. A point with * is interpolated, which is least sure for the lowest branches, and can make a real mode imaginary, or an imaginary one real. At ζ = 0 the longitudinal modes have their shift for that direction.", "The remaining notes are on the crystal's structure and ground state.", "The crystal's relaxation began in space group R-3 with 10 atoms in the primitive cell, and didn't keep that symmetry.", "The lowest calculated mixture of competing phases rests on the fitted energy of Cr, with which that metal's compounds are usually off by 0.1 eV for each of its atoms, and seldom by over 0.3. Alloys and other metal-rich compounds of Cr are left out in r²SCAN+U, and one of them might lower the mixture."]}, "run_times": {"this_property": ["r²SCAN+U single point, 280 runs (spin-polarised): from 22 s (20 atoms, 108 k-points) to 2.5 min (40 atoms, 54 k-points) on 16 vCPUs, summing to 5.1 h.", "PBEsol+U single point, 4 runs (20 atoms, spin-polarised): from 12 s (24 k-points, light settings) to 43 s (60 k-points) on 4 vCPUs (AMD EPYC), summing to 1.8 min.", "PBEsol+U search for the lowest filling of the orbitals, 2 runs (20 atoms, 18 k-points, spin-polarised, light settings): 17 to 96 s each on 4 vCPUs (AMD EPYC).", "PBEsol+U relaxation, 2 runs (20 atoms, spin-polarised): 42 s (210 k-points, 2 steps) and 47 s (60 k-points, 9 steps) on 16 vCPUs (AMD EPYC).", "PBEsol+U single point with band energies, 3 runs (20 atoms, 210 k-points, spin-polarised): from 30 s (bands at 15 k-points) to 55 s (bands at 133 k-points) on 16 vCPUs (AMD EPYC), summing to 2.0 min.", "PBEsol+U DFPT permittivity and Born charges with their ground state (20 atoms, 80 k-points, further k-points of its own for the field's response, spin-polarised): 2.6 min on 16 vCPUs (AMD EPYC).", "phonopy, phonon spectrum and thermal properties from given force constants (10 atoms): 5 s on 4 vCPUs (Intel Xeon).", "phonopy, phonon spectrum and thermal properties from given force constants (10 atoms): 47 s on 1 vCPU (Intel Xeon).", "phonopy, phonon density of states from given force constants (10 atoms): 20 s on 1 vCPU (Intel Xeon).", "phonopy, phonon dispersion from given force constants (10 atoms): 1 s on 1 vCPU (Intel Xeon).", "Together these used 84 vCPU-hours."]}}